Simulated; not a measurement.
{"formula": "SrCu4Sn2", "space_group": "I4/mcm", "property": "surface energy and work function", "of": {"face": "(1 1 0)", "terminations": ["2 Sr, with Sn at 1.01 Å beneath it as cut", "Sn, with 2 Cu at 0.34 Å beneath it as cut"]}, "method": {"name": "r²SCAN on a slab", "program": "dft", "known_error": "In our r²SCAN tests, work functions were 0.2 eV too low on average and up to 0.7 (37 faces of 16 crystals), and five elements' mean surface energies within 21% of measurement; compounds' are untested."}, "notes": ["The surface stress is rough: in our test on one face of a metal, it went from 0.8 to 1.9 N/m with the mesh and the thickness.", "The cut breaks 17.9 Sr–Cu (3.27 Å), 17.9 Sr–Sn (3.62 Å), 8.9 Cu–Sn (2.67 Å) and 4.5 Cu–Cu (3.03 Å) bonds per nm², for the two new faces together.", "The slab's two sides differ, so its energy and stress are their means, and any pair of numbers is in the order of the terminations.", "The slab is bare and stoichiometric. A learned potential (PET-OMat) chose its cut and starting positions, from which r²SCAN relaxed it, with its middle held. A reconstruction may have been missed, and no other thickness was tried.", "The values leave out spin–orbit coupling."], "values": {"mean_surface_energy_J_per_m2": 1.04, "work_function_eV": [2.41, 4.46], "mean_tensile_surface_stress_averaged_over_directions_N_per_m": 0.1, "outer_atoms_move_out_from_slab_middle_A": [{"Sr": -0.19}, {"Sn": -0.27}]}, "structure": {"cell": {"a": 8.182, "c": 7.737}, "sites": [["Sr", "4a", 0, 0, 0.25], ["Cu", "16l", 0.1334, 0.6334, 0.1605], ["Sn", "8h", 0.3372, 0.8372, 0]], "relaxed_in": "r²SCAN", "starting_structure": "a calculated one from the Materials Project", "slab": {"atoms": 28, "thickness_A": 11.6, "surface_cell": {"a": 6.96, "b": 6.96, "gamma": 112.5}}}, "ground_state": {"method": "r²SCAN", "program": "dft", "energy_above_hull_meV_per_atom": 34, "magnetic_order": "none"}, "notes_on_the_results": {"notes": ["Another cut of this face gives 0.95 J/m²."]}, "run_times": {"this_property": ["The learned potential PET-OMat, first guess at the structure, which DFT may not use (14 atoms): 10 s on 4 vCPUs (AMD EPYC).", "The learned potential PET-OMat, screening and relaxations of candidate slabs, 4 runs (at most 112 atoms): from 57 s (1 face) to 8.0 min (13 faces) on 16 vCPUs (AMD EPYC), summing to 12 min.", "r²SCAN relaxation in a fixed cell, 2 runs (cell with vacuum): 5 s (28 atoms, 36 k-points, 5 steps) and 5 s (56 atoms, 15 k-points, 4 steps) on one H100 GPU.", "r²SCAN relaxation in a fixed cell (28 atoms, 36 k-points, cell with vacuum, 4 steps): 3.0 min on 4 vCPUs (Intel Xeon).", "r²SCAN single point, 6 runs: from 1.9 min (14 atoms, 768 k-points) to 6.5 min (56 atoms, 28 k-points, cell with vacuum) on 4 vCPUs (Intel Xeon), summing to 20 min.", "r²SCAN relaxation in a fixed cell (28 atoms, 36 k-points, cell with vacuum, 5 steps): 47 s on 16 vCPUs (AMD EPYC).", "r²SCAN single point (28 atoms, 64 k-points, cell with vacuum): 53 s on 16 vCPUs (AMD EPYC).", "Together these used 5.2 vCPU-hours and 10 s of an H100.", "These runs were for 4 cuts of its faces together."]}}